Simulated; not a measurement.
{"formula": "BaPd2Zn", "space_group": "Pmmn", "property": "Bader charges", "method": {"name": "r²SCAN, with Bader's analysis of the density", "program": "our DFT code", "known_error": "In our tests on over 100 crystals, our DFT code's and VASP's mean charges of an element differed by 0.01 e in the median, and by about 0.3 e at most, in perchlorates, where our DFT code's match a calculation with all the electrons."}, "notes": ["A Bader charge is not an oxidation state: in a salt it's usually smaller, and in an alloy it also counts how the atoms share the space.", "Our own script averages the atoms' charges, and gives any maximum of the density on a bond between two like atoms of a non-metal or metalloid to those atoms.", "Electrons between the atoms, as in an electride, count as an atom's unless the density has a maximum there."], "structure": {"origin_choice": 2, "cell": {"a": 4.379, "b": 7.118, "c": 6.023}, "sites": [["Ba", "2a", 0.25, 0.25, 0.136], ["Pd", "4e", 0.25, 0.0563, 0.6226], ["Zn", "2b", 0.25, 0.75, 0.3817]], "relaxed_in": "r²SCAN", "starting_structure": "a calculated one from the Alexandria database"}, "values": {"mean_charges_e": {"Ba": 1.25, "Pd": -0.71, "Zn": 0.17}, "mean_basin_volumes_Å3": {"Ba": 28.5, "Pd": 23.9, "Zn": 17.6}}, "ground_state": {"method": "r²SCAN", "program": "our DFT code", "energy_above_hull_meV_per_atom": 43, "magnetic_order": "none"}, "run_times": {"this_property": ["Our DFT code, r²SCAN single point with Bader charges (8 atoms, 480 k-points): 30 s on 4 vCPUs (Intel Xeon)."]}}